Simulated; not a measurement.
{"property": "migration barrier of a dopant or an impurity", "host": "SrTiO3", "host_structure": "tetragonal", "guest": "Ar", "defect": "interstitial Ar", "charge": 0, "unpaired_electrons": 0, "choice_of_charge": "Only this charge was tried. It needn't be the stable one at a given Fermi level.", "definition": "The highest point of the lowest path that was found on which the guest can travel without end in at least one direction, counted from the defect's lowest form (a form is a relaxed local minimum), at a fixed charge and spin. As for diffusion in equilibrium, the path needn't pass through that form, though a guest that starts there has to get out of it first. The guest may take a host atom's site while that atom stays beside it (within 3.3 Å for the lowest form, unless the path has a lower one, and about 4.7 Å on the way, or 0.3 Å more in the larger cell). It leaves out the energy to form the defect, and any trapping at others.", "method": "Plane-wave PAW DFT in our DFT code, on the host's r²SCAN lattice, with the supercell fixed and all atoms free. Forms were relaxed from many starts and joined by climbing-image elastic bands, in r²SCAN at 420 eV, in 80 sites with one mean-value k-point. The search then went on from its low forms and hops in 270 sites with one mean-value k-point. In all it took 157 relaxations and 184 bands in r²SCAN. r²SCAN's barrier is from single points on the deciding structures, at 520 eV with 2×2×2 k-points. HSE06's adds to each of those the change from r²SCAN to HSE06 in the 80-site cell, where both relaxed the forms and the bands. HSE06 had no search of its own. The barrier has no spin polarisation. Single points at 420 eV, with the searches' k-points, then tested the lowest form and the highest saddle against r²SCAN's triplet and, if that lay under 2.5 eV above, against a start with opposite spins. Warnings about magnetism can come from those. There is no zero-point, thermal, spin–orbit or added dispersion term.", "known_errors": "Against measured barriers of interstitials, r²SCAN missed 13 in covalent semiconductors, mostly silicon, by 0.11 eV on average (at worst 0.75 too low); 5 of H, Li and He in TiO₂, SnO₂ and In₂O₃ by 0.42 eV on average (at worst 1.15 too low); and 10 loosely measured ones, most in nitrides, by 0.43 eV on average (at worst 1.15 too low). HSE06 did about as well. None was of a halogen or in HfO₂, ZrO₂ or Al₂O₃, and a measured barrier can include trapping or be along a harder direction. The search can miss a lower form or path. A second one, with other random starts and twice the effort, moved 3 of 97 barriers by over 0.1 eV. VASP, on the same structures, came within 0.02 eV of 18 r²SCAN barriers of closed-shell defects in hosts with a gap, on average, and 0.11 at worst.", "migration_barrier_eV": {"r2SCAN": 0.87, "HSE06": 0.82}, "r2SCAN_barrier_is_for_travel": "within the (1 -1 0) plane, to within about 0.05 eV", "directions": {"about": "These are r²SCAN's as relaxed, and those by extent count from form A. Directions and planes are in the conventional cell, and stand for their equivalents, which together may span more dimensions than one path does. All but the lowest had a lighter search, and so are upper bounds.", "r2SCAN_barriers_by_extent_of_travel_eV": {"along [1 1 0]": 0.87, "within the (1 -1 0) plane": 0.89, "in all three dimensions": 1.36}, "if_it_never_rests_on_a_host_site": {"r2SCAN_barrier_eV": 0.93, "from_a_form_whose_r2SCAN_energy_is_eV": 0.69, "which_is": "Ar between the sites. Nearest to the guest are 4 O at 2.35 to 2.60 Å, 2 Ti at 2.52 to 2.59 Å, 2 Sr at 2.56 to 2.59 Å and 2 O at 2.91 to 2.92 Å."}}, "path": {"about": "Structures and energies here are r²SCAN's as relaxed, before the final single points, and energies count from form A. A letter stands for all of a form's copies by symmetry, and a hop may be taken either way. Up to five of the lowest forms are listed, with those on the path. Other atoms than those named may lie well off their sites.", "forms": {"A": {"r2SCAN_energy_eV": 0.0, "is": "Ar 0.3 Å from a site of O, with a displaced O atom 4.1 Å from it. Nearest to the guest are 2 Ti at 2.44 to 2.52 Å, 8 O at 2.62 to 2.90 Å and at least 2 Sr at 2.83 Å."}, "B": {"r2SCAN_energy_eV": 0.29, "is": "Ar 0.5 Å from a site of O, with a displaced O atom 4.1 Å from it. Nearest to the guest are 2 Ti at 2.45 to 2.47 Å, 7 O at 2.56 to 2.87 Å and 2 Sr at 2.69 to 2.83 Å."}, "C": {"r2SCAN_energy_eV": 0.62, "is": "Ar on a site of O, with a displaced O atom 2.7 Å from it. Nearest to the guest are 2 Ti at 2.41 Å, 9 O at 2.67 to 2.97 Å and 2 Sr at 2.82 to 2.83 Å."}, "D": {"r2SCAN_energy_eV": 0.63, "is": "Ar 0.5 Å from a site of O, with a displaced O atom 2.7 Å from it. Nearest to the guest are 2 Ti at 2.41 Å, 9 O at 2.68 to 2.97 Å and 2 Sr at 2.82 to 2.83 Å."}, "E": {"r2SCAN_energy_eV": 0.69, "is": "Ar between the sites. Nearest to the guest are 4 O at 2.35 to 2.60 Å, 2 Ti at 2.52 to 2.59 Å, 2 Sr at 2.56 to 2.59 Å and 2 O at 2.91 to 2.92 Å."}, "F": {"r2SCAN_energy_eV": 0.7, "is": "Ar between the sites. Nearest to the guest are 4 O at 2.35 to 2.59 Å, 2 Ti at 2.52 to 2.61 Å, 2 Sr at 2.56 to 2.58 Å and 2 O at 2.88 to 2.93 Å."}, "G": {"r2SCAN_energy_eV": 0.73, "is": "Ar between the sites. Nearest to the guest are 4 O at 2.35 to 2.60 Å, 2 Ti at 2.51 to 2.61 Å, 2 Sr at 2.57 to 2.59 Å and 1 O at 2.89 Å."}}, "hops": [{"hop": 1, "between": ["E", "B"], "largest_moves": "O by 1.7 Å, Ar by 1.5 Å and O by 1.1 Å", "r2SCAN_energies_along_it_eV": [0.69, 0.74, 0.74, 0.74, 0.81, 0.47, 0.3]}, {"hop": 2, "between": ["B", "A"], "largest_moves": "O by 1.3 Å and Ar by 0.5 Å", "r2SCAN_energies_along_it_eV": [0.29, 0.45, 0.87, 0.25, 0.0], "is_the_highest": true}, {"hop": 3, "between": ["A", "A"], "largest_moves": "Ar by 0.6 Å", "r2SCAN_energies_along_it_eV": [0.0, 0.02, 0.05, 0.03, 0.01]}], "a_sequence_of_hops_that_repeats": [1, 2, 3, 2, 1], "at_the_highest_saddle": "Nearest to the guest are 2 Ti at 2.43 to 2.52 Å, 8 O at 2.54 to 2.97 Å, 1 Sr at 2.74 Å and 2 Sr at 2.95 to 2.98 Å.", "r2SCAN_top_of_the_lowest_path_found_that_passes_through_C_as_relaxed_eV": 1.21}, "r2SCAN_as_relaxed_by_sites_in_the_supercell_eV": {"80": 0.97, "270": 0.88, "80, for the larger cell's form and saddle": 0.98}, "structures": {"about": "The cells are the host's r²SCAN ones. The atoms are those within 4.5 Å of the guest, in Å from it, as r²SCAN relaxed them. The saddle needn't lie beside the lowest form.", "space_group": "I4/mcm (140)", "conventional_cell_ang": [[5.518, 0.0, 0.0], [0.0, 5.518, 0.0], [0.0, 0.0, 7.827]], "supercell_ang": [[-16.554, 0.0, 0.0], [0.0, 16.554, 0.0], [8.277, -8.277, -11.741]], "lowest_form": ["Ar 0.00 0.00 0.00", "Ti 0.25 -0.25 -2.42", "Ti 0.23 -0.24 2.50", "O -1.26 -1.58 1.66", "O 1.63 1.20 1.66", "O -1.12 1.15 2.21", "Sr 0.29 2.81 -0.14", "Sr -2.81 -0.28 -0.14", "O -1.17 1.10 -2.33", "O 1.52 1.17 -2.08", "O -1.12 -1.59 -2.06", "O 1.57 -1.53 -1.87", "O 1.51 -1.56 1.93", "Sr 0.21 -3.08 -0.13", "Sr 3.08 -0.21 -0.13", "O -2.34 2.32 -0.08", "Ti -2.49 2.50 1.79", "O 3.05 2.52 -0.14", "O -2.54 -3.06 -0.13", "Ti -2.49 2.50 -2.14", "O 1.05 0.52 3.97", "O -0.53 -1.05 3.97", "O 0.40 -0.41 -4.15", "O 2.98 -3.01 -0.08", "Ti 2.93 2.47 1.83", "Ti -2.48 -2.92 1.83", "Ti -2.53 -2.99 -2.09", "Ti 2.99 2.54 -2.09", "O -3.90 1.12 1.85", "O -1.17 3.92 1.84"], "highest_saddle": ["Ar 0.00 0.00 0.00", "Ti -0.02 0.42 2.40", "Ti 0.20 0.62 -2.43", "O 1.44 1.75 -1.15", "O -1.43 -1.04 -1.85", "Sr -0.05 -2.73 0.12", "O -1.31 -1.02 2.18", "O 1.42 -0.91 -2.18", "O 1.40 -0.93 2.28", "O -1.37 1.67 1.86", "O -1.26 1.80 -1.93", "Sr -2.92 0.38 0.12", "O 1.33 1.75 1.99", "Sr 2.95 0.37 0.16", "Sr -0.04 3.23 0.14", "O 2.58 -2.20 0.07", "O -2.77 -2.31 0.12", "Ti -2.69 -2.30 -1.85", "Ti 2.70 -2.35 -1.82", "O 1.14 1.59 -3.53", "O -0.55 -0.06 -4.03", "Ti 2.71 -2.37 2.11", "O -0.11 0.62 4.13", "Ti -2.76 -2.37 2.08", "O -2.77 3.18 0.06", "O 2.86 3.32 0.13", "Ti 2.61 3.00 -1.86", "O 1.37 -3.74 -1.87", "O -1.39 -3.81 -1.79", "O 1.35 -3.74 2.01"]}, "warnings_in_any_run_including_those_set_aside": {"cutoff_below_recommended": "The cutoff of 420 eV is below the recommended 510 eV.", "neb_end_point": "The first end point is at least 0.013 eV higher than another geometry on the same side of the energy maximum, so the barrier from this end point is underestimated.", "barrier_in_doubt": "The path is highest at an end point, so it has no barrier, to the accuracy of force_tolerance.", "lost_moment": "An atom or the cell lost its initial magnetic moment."}, "run_times": ["a first look at one charge, with several r²SCAN relaxations side by side, in our DFT code (81 atoms): 237 s on 16 vCPUs (Intel Xeon).", "a stretch of the search, which is many r²SCAN relaxations and elastic bands, in our DFT code, 9 runs (81 to 271 atoms): 299 to 7,453 s each on 16 vCPUs (AMD EPYC).", "r²SCAN single point, in our DFT code, 2 runs (81 atoms): 20 to 25 s each on 16 vCPUs (AMD EPYC).", "r²SCAN single point, at the higher cutoff and on the finer mesh, in our DFT code, 6 runs (271 atoms): 267 to 417 s each on 16 vCPUs (AMD EPYC).", "relaxations in r²SCAN and then in HSE06, in our DFT code (81 atoms): 119 s on 16 vCPUs (AMD EPYC).", "elastic bands in r²SCAN and then in HSE06, with their ends' relaxations, in our DFT code, 5 runs (81 atoms): 415 to 759 s each on 16 vCPUs (AMD EPYC).", "HSE06 single point, in our DFT code (81 atoms): 86 s on 16 vCPUs (AMD EPYC).", "r²SCAN single points that test a closed shell against spin-polarised states, in our DFT code (271 atoms): 701 s on 16 vCPUs (AMD EPYC).", "r²SCAN and HSE06 single points that test a closed shell against spin-polarised states, in our DFT code, 2 runs (81 atoms): 251 to 256 s each on 16 vCPUs (AMD EPYC)."]}